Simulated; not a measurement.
{"formula": "TlNbV2O8", "space_group": "Pnma", "property": "electric field gradients and quadrupole couplings", "method": {"name": "r²SCAN", "program": "dft", "known_error": "In our tests on 74 crystals, 83 quadrupole couplings of various elements lay typically 10% from the measured ones, and within 25% four times in five, though small ones can be far off."}, "notes": ["The gradients are for atoms at rest. Vzz is the tensor's principal value of largest size. A coupling is the size of eQVzz/h, for the isotope's tabulated quadrupole moment Q (Stone, IAEA, INDC(NDS)-0833, 2021). A site's number counts its element's sites in the structure's order.", "Spin–orbit coupling is left out, which can move the gradients at and beside Tl. In our tests it moved some heavy elements' by next to nothing, and Bi's in Bi₂Se₃ by over half.", "We haven't compared a gradient at Tl with measurement, so the known error doesn't cover it.", "The remaining notes are on the crystal's structure and ground state.", "In our tests on thirteen oxides of pentavalent V, the gap in r²SCAN was from 13% narrower than the measured one to 30% wider, and more often wider."], "caution": "Some of these results are doubtful; see the notes after them.", "values": {"sites": {"Tl": {"Vzz_1e21_V_per_m2": -5.95, "asymmetry": 0.96}, "Nb": {"Vzz_1e21_V_per_m2": -2.07, "asymmetry": 0.53, "Vzz_axis": "at 38° to its shortest bond (to O)", "isotope": "93Nb", "quadrupole_coupling_size_MHz": 16.0, "highest_NQR_line_MHz": 2.6}, "V1": {"Vzz_1e21_V_per_m2": -2.2, "asymmetry": 0.23, "isotope": "51V", "quadrupole_coupling_size_MHz": 2.76, "highest_NQR_line_MHz": 0.589}, "V2": {"Vzz_1e21_V_per_m2": -2.0, "asymmetry": 0.36, "isotope": "51V", "quadrupole_coupling_size_MHz": 2.52, "highest_NQR_line_MHz": 0.532}, "O1": {"Vzz_1e21_V_per_m2": 3.13, "asymmetry": 0.77, "isotope": "17O", "quadrupole_coupling_size_MHz": 1.94, "highest_NQR_line_MHz": 0.532}, "O2": {"Vzz_1e21_V_per_m2": 2.59, "asymmetry": 0.88, "isotope": "17O", "quadrupole_coupling_size_MHz": 1.6, "highest_NQR_line_MHz": 0.433}, "O3": {"Vzz_1e21_V_per_m2": 0.77, "asymmetry": 0.66, "isotope": "17O", "quadrupole_coupling_size_MHz": 0.476, "highest_NQR_line_MHz": 0.133}, "O4": {"Vzz_1e21_V_per_m2": -0.91, "asymmetry": 0.07, "isotope": "17O", "quadrupole_coupling_size_MHz": 0.561, "highest_NQR_line_MHz": 0.168}, "O5": {"Vzz_1e21_V_per_m2": 2.98, "asymmetry": 0.25, "isotope": "17O", "quadrupole_coupling_size_MHz": 1.84, "highest_NQR_line_MHz": 0.546}, "O6": {"Vzz_1e21_V_per_m2": 2.63, "asymmetry": 0.74, "isotope": "17O", "quadrupole_coupling_size_MHz": 1.63, "highest_NQR_line_MHz": 0.449}}}, "structure": {"cell": {"a": 14.989, "b": 5.604, "c": 8.98}, "sites": [["Tl", "4c", 0.0971, 0.25, 0.0611], ["Nb", "4c", 0.1593, 0.25, 0.5038], ["V", "4c", 0.339, 0.25, 0.2537], ["V", "4c", 0.4386, 0.25, 0.8153], ["O", "4c", 0.0356, 0.25, 0.5822], ["O", "4c", 0.2805, 0.25, 0.4227], ["O", "4c", 0.445, 0.25, 0.2865], ["O", "4c", 0.4597, 0.25, 0.6367], ["O", "8d", 0.1237, 0.0043, 0.357], ["O", "8d", 0.1893, 0.0013, 0.6505]], "relaxed_in": "r²SCAN", "starting_structure": "a calculated one from the Materials Project"}, "ground_state": {"method": "r²SCAN", "program": "dft", "energy_above_hull_meV_per_atom": 0, "magnetic_order": "none"}, "notes_on_the_results": {"notes": ["By Löwdin's projections, Nb's d orbitals hold 2.95 electrons, and dxy + dx²−y² − (dxz + dyz)/2 − dz² is −0.02, with z along the axis of Vzz. These counts move charge from anions to cations, so they compare only between sites with like neighbours, and to about 0.03 electron. A positive imbalance makes Vzz more positive, but uneven p orbitals, which aren't counted, often outweigh it.", "Where the asymmetry is near 1, Vzz's sign and axis say little."]}, "run_times": {"this_property": ["r²SCAN single point with electric field gradients (48 atoms, 60 k-points): 33 s on 16 vCPUs (AMD EPYC).", "r²SCAN single point (48 atoms, 60 k-points): 50 s on 16 vCPUs (AMD EPYC).", "Together these used 22 vCPU-minutes."]}}